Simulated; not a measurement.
{"formula": "Ir2ZnSn2", "space_group": "Immm", "property": "optical response and colour of a metal", "method": {"name": "r²SCAN", "program": "dft", "known_error": "In our tests on 21 metals, its reflectance near 633 nm missed the measured one by 4 percentage points in the median, but by 19 to 28 in copper, TiN and AuAl₂, and in an earlier test by 38 in VN."}, "notes": ["The spectrum is that of independent particles, without local fields or spin–orbit coupling. The free electrons' damping isn't calculated, but taken as 0.1 eV. The transitions between bands are smeared by 0.1 eV, and their lifetimes, which would smooth peaks and dips, are left out.", "A reflectance is a flat surface's at normal incidence, and the colour is that of its mirror reflection in daylight. They and ε are means over polarisations. The film is free-standing and has that mean ε, and the sunlight is AM1.5G. The sphere is far smaller than the wavelength, and a value for a range is a mean over photon energy. The dip is the lowest clear local minimum from 390 to 750 nm, and its place is only rough.", "The lowest plasmon is taken as the first energy at which ε₁ rises through zero with an ε₂ under 2, or under 5 if that zero is sharp. The strongest peak of energy loss can lie far higher. Over 8 eV ε₁ often grazes zero, so the plasmon can be many eV wide, and another zero could have counted. Its energy hasn't been tested against measurement."], "structure": {"cell": {"a": 4.027, "b": 5.64, "c": 7.785}, "sites": [["Ir", "4g", 0, 0.2638, 0], ["Zn", "2b", 0, 0.5, 0.5], ["Sn", "4i", 0, 0, 0.3001]], "relaxed_in": "r²SCAN", "starting_structure": "a calculated one from the Alexandria database"}, "values": {"unscreened_plasma_energy_of_free_electrons_eV": 5.43, "least_unscreened_plasma_energy_over_polarisations_eV": 4.79, "polarisation_of_plasmon_and_onset": "along a", "lowest_plasmon_eV": 14.83, "interband_onset_eV": null, "reflectance_percent": {"450 nm": 38, "550 nm": 41, "633 nm": 49, "650 nm": 51}, "permittivity_at_633_nm": {"ε1": -2.9, "ε2": 10}, "dip_in_reflectance": {"wavelength_nm": 410, "reflectance_percent": 37}, "interband_ε2": {"0.5 eV": 45, "0.75 eV": 41, "1 eV": 29, "1.25 eV": 24, "1.5 eV": 15, "2 eV": 9.5, "3 eV": 9.0, "5 eV": 16}, "plasmonic_quality_−ε1/ε2_at_633_nm": 0.29, "colour_CIELAB": {"L*": 71, "a*": 5, "b*": 5, "C*": 7}, "sunlight_absorbed_by_an_opaque_piece_percent": 43, "daylight_through_a_10_nm_film_percent": 42, "width_of_hyperbolic_range_eV": 0.0, "absorption_of_a_small_sphere_in_water_um2_per_um3": {"400 to 700 nm": 18, "700 to 1350 nm": 7.0}, "mean_interband_ε2_from_800_to_2500_nm": 30}, "ground_state": {"method": "r²SCAN", "program": "dft", "energy_above_hull_meV_per_atom": 77, "magnetic_order": "none"}, "notes_on_the_results": {"notes": ["The free electrons' plasma energy is 5.43 eV (6.2 along a, 4.8 along b and 5.2 along c). The plasmon is given for light polarised along a, where the crystal conducts best. That polarisation's ε₁ first rises through zero at 2.80 eV, but with an ε₂ of 9.0 that is too damped to count as a plasmon. The lowest zero that is sharp, or has little loss, is the plasmon at 14.83 eV.", "Up to 8 eV, the mean ε₂ of the transitions between bands has a local peak of 16 at 5.0 eV. For light polarised along a, the ε₂ of the transitions between bands is already over 1 at 0.3 eV, the lowest energy that is looked at, so no onset is given. A clear window, in which it stays under 1 just above the plasmon, is looked for only where the plasmon lies under 5 eV.", "At 633 nm, by axis, ε is −7.8 + 12i along a, 2.3 + 7.5i along b and −3.4 + 11i along c. Depending on the polarisation, it reflects 62% along a, 33% along b and 51% along c, a contrast of 29 points.", "The absorption of a small sphere of it in water has no strong, clear peak between 0.5 and 5 eV. The sphere's plasmon needs ε₁ near −3.5 and a small ε₂.", "From 1.61 eV to 2.79 eV, ε₁ is negative for one polarisation and positive for another, and that is the widest of several such stretches. But to count as hyperbolic it has to be larger in size than ε₂ in both, and no such range is 0.05 eV wide. Within that stretch it comes nearest at 2.10 eV, where ε is −5.6 + 11i along a, 3.8 + 7.2i along b and −0.63 + 11i along c."]}, "run_times": {"this_property": ["r²SCAN single point with independent-particle optics (5 atoms, 768 k-points, 384-point k-mesh for the optics, 76 bands, k·p interpolation between the k-points): 76 s on 4 vCPUs (Intel Xeon)."]}}